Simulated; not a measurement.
{"formula": "CuMnP2S6", "space_group": "C2", "property": "lattice thermal conductivity", "of": {"temperature_K": 600}, "method": {"name": "the phonons' Boltzmann equation with three-phonon, four-phonon and isotope scattering but none by spins, and wave-like tunnelling between branches, on forces from r²SCAN+rVV10", "program": "The DFT code, phono3py 4.13 and FourPhonon 1.3, with our own scripts for the force constants", "known_error": "In our tests near 300 K, some in PBEsol, crystals that were too anharmonic for this method or had imaginary modes came out at 0.3 to 4 times the measured value."}, "notes": ["The crystal is taken as perfectly ordered, and any mixing of its elements on one kind of site, as in a solid solution, would usually lower the conductivity, and greatly if their masses differ widely.", "Wavevectors q are in the reciprocal axes of the conventional cell. After ≡ comes the shortest equivalent one.", "The remaining notes are on the crystal's structure and ground state.", "r²SCAN+rVV10 can choose the wrong magnetic order, or give one to a crystal that really has none."], "caution": "Some of these results are doubtful; see the notes after them.", "values": {"conductivity_W_per_m_K": null}, "structure": {"cell": {"a": 6.034, "b": 10.13, "c": 6.846, "beta": 109.54}, "sites": [["Cu", "2a", 0, 0, 0], ["Mn", "2a", 0, 0.6558, 0], ["P", "4c", 0.0536, 0.3279, 0.1695], ["S", "4c", 0.245, 0.4925, 0.2601], ["S", "4c", 0.2449, 0.8306, 0.2328], ["S", "4c", 0.2386, 0.1573, 0.2466]], "relaxed_in": "r²SCAN+rVV10", "starting_structure": "a calculated one, made by putting other elements into a structure from the Materials Project or the Crystallography Open Database and relaxing it with the learned potential PET-OMat"}, "ground_state": {"method": "r²SCAN+rVV10", "program": "dft", "energy_above_hull_meV_per_atom": 25, "magnetic_order": "antiferromagnetic"}, "notes_on_the_results": {"notes": ["The conductivity isn't settled, since at 600 K the calculated widths of its phonons are on average 26.6% of their frequencies, counting none as over 100%, and we trust this perturbation theory only up to 8%. Without four-phonon scattering, whose calculated rates are unsure once they are so high, the mean width would be 13.7%. The fitted force constants give no imaginary phonon.", "Much of the heat would pass by tunnelling between modes, which this method overestimates in a crystal of weakly bound layers, chains or molecules. The solution itself came to 0.44 W/(m K), as a mean over directions. That and the figures below may be far off, and count as no values. In our tests, crystals that were too anharmonic mostly came out at 0.4 to 0.9 times their measured conductivities, but CuI at 4 times. The force constants were fitted to the forces in 70 randomly displaced supercells, without the long-range forces of Born charges, for which the crystal's gap in r²SCAN+rVV10 is too narrow.", "By direction, the solution came to 0.43 W/(m K) along a, 0.58 along b and 0.29 along c. The lowest isn't settled, since much of it is tunnelling between modes, which this method overestimates across weakly bound layers or chains.", "The forces are those of the antiferromagnetic state that was calculated, at 0 K. Its spins then have less symmetry than the crystal, so the fit averages the force constants over their domains, and misses the harmonic forces by 1.5%. Heat that the spins carry is left out, and so is their scattering of phonons. That scattering would lower the lattice's part, above all where the spins are disordered. In our test at 300 K, MnF₂, MnO and MnTe, and NiO and Fe₂O₃ with a U, came out at 0.7 to 1.4 times their measured conductivities, but Cr₂O₃ at 3.4 times.", "The heat capacity is 2.01 MJ/(m³ K). In displacements as large as classical thermal motion's, the cubic forces are 24% of the harmonic ones. The strongest bonds set that figure, which says little of a loosely held atom. Over all the modes, most of which carry little heat, the phonons' widths are on average 26.6% of their frequencies, and would be 13.7% without four-phonon scattering. Four-phonon collisions make 48% of the scattering of those that carry the heat.", "Half of the heat is carried by phonons below 54 cm⁻¹, and nine tenths below 227, in a spectrum that reaches 600 and whose widest gap runs from 442 to 538. Half is carried by free paths of over 1.0 nm, in modes that hold 0.71% of the heat capacity. Half is carried by phonons that are faster than 1.8 km/s, and half by those that live longer than 0.41 ps. These medians follow whichever modes still carry the heat, so more scattering can raise them.", "By frequency, in steps of 50 cm⁻¹ from zero, the shares of the heat are 47, 28, 9, 4, 3 and 5%, with 3% above 300. By branch, counted from the lowest at each wavevector, the first 6 carry 26, 18, 12, 16, 5 and 2%, and the other 24 together 21%.", "These are the 8 modes with the largest shares of the heat on this mesh of 810 wavevectors, each with its number of equivalent wavevectors, its frequency, speed and lifetime, and their joint share: branch 1 at q = (0, 0, 1/9), ×2, 7 cm⁻¹, 1.8 km/s, 40 ps, 10.0%; branch 1 at q = (1/9, 0, −1/9), ×2, 15 cm⁻¹, 2.5 km/s, 7.8 ps, 4.6%; branch 1 at q = (1/9, 0, 0), ×2, 12 cm⁻¹, 2.2 km/s, 8.7 ps, 3.9%; branch 3 at q = (0, 1/5, 4/9), ×4, 49 cm⁻¹, 4.9 km/s, 1.3 ps, 3.6%; branch 2 at q = (0, 0, 1/9), ×2, 10 cm⁻¹, 1.4 km/s, 18 ps, 2.5%; branch 1 at q = (1/9, 1/5, 0), ×4, 18 cm⁻¹, 2.2 km/s, 2.2 ps, 1.7%; branch 4 at q = (0, 2/5, 1/3), ×4, 81 cm⁻¹, 4.6 km/s, 0.57 ps, 1.3%; branch 2 at q = (1/9, 0, 1/9), ×2, 26 cm⁻¹, 2.5 km/s, 3.1 ps, 1.3%. The modes nearest Γ also stand for the longer waves that the mesh misses, so their shares, and those of the lowest frequencies, depend on the mesh. The four-phonon rates are sampled at random, so the lifetime and share of a mode that is scattered mostly that way can be far off.", "It would be 54% higher without four-phonon scattering, the same with one isotope of each element, and the same by relaxation times, which treat every collision as resisting the flow. Tunnelling between modes gives 76% of it, or 0.33 W/(m K), which is left out of the shares of the heat above. Our own correction for the longest sound waves, which phono3py's mesh samples poorly, gives 3% of the conductivity. In grains of 100 nm, whose walls scatter every phonon, it is 0.43 W/(m K), or 98% as much. That includes 0.33 W/(m K) of tunnelling, which was calculated again with the walls' scattering added to the modes' widths. Of the heat in those grains, tunnelling aside, half is carried below 61 cm⁻¹ and nine tenths below 240, and the lowest three branches carry 52%. Tunnelling isn't calculated again for the mean values without four-phonon scattering and with one isotope of each element, but is held at 0.33 W/(m K).", "By the fitted force constants, the lowest optical mode at Γ is 40 cm⁻¹, with 78% of its kinetic energy on Cu and 14% on S; and the lowest mode of the waves that double the cell, at the zone-boundary point q = (1, 0, 0) ≡ (0, 1, 0), is 23 cm⁻¹, with 86% of its kinetic energy on Cu. Under 40 cm⁻¹ the fit can be off by tens of cm⁻¹, and can hide a weak instability. A mode can be low because its atoms are heavy, so these shares needn't show which atom is held most loosely.", "At 600 K its phonons are strongly damped. Heat then also shifts their frequencies, which is left out, and can change the value by a third or more.", "In its harmonic spectrum, by frozen waves, a mode at Γ or on the zone's boundary is too soft, beside the calculation's noise, to be sure of its frequency or that it's real.", "The remaining notes are on the crystal's structure and ground state.", "Calculated moments can open a gap as narrow as this crystal's in one that is really a metal, as r²SCAN's do in TaSe₂, though a real gap may also be wider."]}, "run_times": {"this_property": ["Drawing of randomly displaced supercells: 2 s on 4 vCPUs (AMD EPYC).", "r²SCAN+rVV10 single point, 74 runs (spin-polarised): from 42 s (60 atoms, 18 k-points) to 5.6 min (100 atoms, 40 k-points) on 16 vCPUs (AMD EPYC), summing to 2.2 h.", "phono3py and FourPhonon, phonon Boltzmann transport with three-phonon scattering and randomly sampled four-phonon processes, after a fit of force constants to given forces (10 atoms, 810 three-phonon q-points): 6.6 min on 16 vCPUs (AMD EPYC).", "Together these used 36 vCPU-hours."]}}